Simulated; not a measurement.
{"material": "amorphous Al₀.₉B₀.₁O₁.₅ on Si", "family": "amorphous insulators on silicon, germanium and other cubic channels", "design": {"channel": "Si", "host": "Al", "guest": "B", "share": 0.1, "nitrogen": 0}, "what": "one periodic stack of amorphous Al₀.₉B₀.₁O₁.₅ and Si(001), with two interfaces", "formula": "Al49B5O97Si88", "method": "A stack is periodic, with two abrupt interfaces on Si(001), and has no native oxide, interlayer, hydrogen or fixed charge. The insulator has just enough extra anions to take the electrons of the faces' cut bonds. The insulator was melted and quenched between the faces by the learned potential PET-MAD, with every mass set to 25 u, under restraints that keep the channel whole, its back bonds free of anions, the anions apart and the film unpolarised. Then r²SCAN relaxed it for up to about eight steps at one k-point, with the channel's inner planes held, and lined up the two sides by the potentials at their atoms. The insulator's edges are medians over 6 cells of the glass alone, which PET-MAD quenched and r²SCAN relaxed. They are from PBE0 with 1/ε∞ of exact exchange, in one snapshot of PET-MAD's zero-point and 300 K vibrations. The channel's edges are HSE06's at r²SCAN's lattice, with the valence edge raised as spin–orbit coupling raises r²SCAN's. The code is our DFT code, but for the channel's lattice and spin–orbit shift and the glass's ε∞, which are VASP's.", "check_against_measurements": {"summary": "This method failed its check, against internal photoemission from one group on 12 channels and photoemission from seven groups on silicon. Between channels, a change in the insulator's conduction edge over the channel's valence edge was 0.68 eV off (root mean square), where 0.5 was allowed and predicting no change gives 0.70. A change of insulator was 0.69 eV off for electrons, against 0.64, and 0.87 for holes, against 0.92. Without silica, both were about twice as far off as predicting no change. Against internal photoemission, the conduction edges of insulators other than silica lay 0.5 eV too low on silicon, on average, and 0.5 eV too high on germanium. Barriers for holes were 0.7 eV too high on average, and Al₂O₃'s and HfO₂'s on silicon 0.9 to 2.3 eV too high. Nine of the alloy channels weren't compared, SiGe among them. The channel's gap, which the barrier for electrons subtracts, is unchecked, as are the density, the permittivity and the bonds.", "properties": {}}, "caveats": ["The potential feels no long-range field, and it sets where the ions near the interface end up, and so the interface's dipole. Melting eight pairs again in r²SCAN moved their mean barriers by up to 0.7 eV, and the standard errors leave that out.", "A stack has a gap if r²SCAN gives it over 0.3 eV at its one k-point. The others are averaged in, and the mean is unsound if they are the majority.", "By our own rule, a cell is partly crystallised if its cations' strongest Bragg peak is over half a perfect crystal's. Glassy ones have 0.15 to 0.4 of it, and some lie between.", "The hybrid's gaps of these glasses can miss those of real films by about 2 eV either way. Silica's is 9.9 eV against a measured 8.9 (Afanas'ev and Stesmans, 2000)."], "why_null": "On silicon, melts by this potential put the conduction edges of Al₂O₃, AlN and ZrO₂ 0.9 to 1.7 eV below those from internal photoemission, so such melts' barriers are left null where the cations are mostly Al or mostly Zr.", "against_photoemission": "This very pair wasn't compared. In the check's Al₂O₃ on Si, the insulator's conduction edge over the channel's valence edge is 1.37 eV below the median of 4 series of measurements (whose values span 0.6 eV), and the barrier for holes is 1.87 eV above the median of 6 series of measurements (whose values span 1.0 eV). This design may miss by another amount.", "this_stack": {"electron_barrier_ev": null, "hole_barrier_ev": null, "r2scan_gap_at_one_k_point_ev": 1.024}, "mean_of_all_stacks": {"electron_barrier_ev": null, "hole_barrier_ev": null, "percent_with_a_gap": 100.0}, "partly_crystallised": false, "strongest_bragg_peak_of_the_cations": 0.186, "mean_atom_of_the_channel_faces": {"bonds_to_insulator_anions": 2.0, "bonds_to_insulator_cations": 0.062, "bonds_along_the_face": 0.0, "share_with_under_four_bonds": 0.0}, "largest_force_left_ev_angstrom": 0.406, "quench_ps": 14.4, "structure_from_learned_potential": {"lattice_angstrom": [[10.88, 0.0, 0.0], [0.0, 10.88, 0.0], [0.0, 0.0, 30.903]], "sites_fractional": [["Si", 0.0484, 0.0342, 0.4426], ["Si", 0.2431, 0.2483, 0.4339], ["Si", 0.9746, 0.4794, 0.4508], ["Si", 0.2696, 0.7819, 0.4381], ["Si", 0.4755, 0.9883, 0.4409], ["Si", 0.7633, 0.2722, 0.4461], ["Si", 0.5294, 0.5305, 0.4385], ["Si", 0.7343, 0.7384, 0.4436], ["Si", 0.1179, 0.3868, 0.3984], ["Si", 0.3793, 0.1287, 0.3935], ["Si", 0.1313, 0.8868, 0.3935], ["Si", 0.3774, 0.6317, 0.3974], ["Si", 0.6315, 0.3791, 0.3972], ["Si", 0.8784, 0.1272, 0.4033], ["Si", 0.6255, 0.8795, 0.3992], ["Si", 0.8791, 0.6279, 0.4015], ["Si", 0.9979, 0.2521, 0.3545], ["Si", 0.2553, 0.0055, 0.3495], ["Si", 0.0013, 0.7517, 0.3543], ["Si", 0.25, 0.5044, 0.3539], ["Si", 0.5061, 0.2553, 0.3523], ["Si", 0.7542, 0.0032, 0.3555], ["Si", 0.5031, 0.7546, 0.3527], ["Si", 0.7568, 0.5046, 0.3534], ["Si", 0.125, 0.125, 0.308], ["Si", 0.375, 0.375, 0.308], ["Si", 0.125, 0.625, 0.308], ["Si", 0.375, 0.875, 0.308], ["Si", 0.625, 0.125, 0.308], ["Si", 0.875, 0.375, 0.308], ["Si", 0.625, 0.625, 0.308], ["Si", 0.875, 0.875, 0.308], ["Si", 0.0, 0.0, 0.264], ["Si", 0.25, 0.25, 0.264], ["Si", 0.0, 0.5, 0.264], ["Si", 0.25, 0.75, 0.264], ["Si", 0.5, 0.0, 0.264], ["Si", 0.75, 0.25, 0.264], ["Si", 0.5, 0.5, 0.264], ["Si", 0.75, 0.75, 0.264], ["Si", 0.125, 0.375, 0.22], ["Si", 0.375, 0.125, 0.22], ["Si", 0.125, 0.875, 0.22], ["Si", 0.375, 0.625, 0.22], ["Si", 0.625, 0.375, 0.22], ["Si", 0.875, 0.125, 0.22], ["Si", 0.625, 0.875, 0.22], ["Si", 0.875, 0.625, 0.22], ["Si", 0.0, 0.25, 0.176], ["Si", 0.25, 0.0, 0.176], ["Si", 0.0, 0.75, 0.176], ["Si", 0.25, 0.5, 0.176], ["Si", 0.5, 0.25, 0.176], ["Si", 0.75, 0.0, 0.176], ["Si", 0.5, 0.75, 0.176], ["Si", 0.75, 0.5, 0.176], ["Si", 0.125, 0.125, 0.132], ["Si", 0.375, 0.375, 0.132], ["Si", 0.125, 0.625, 0.132], ["Si", 0.375, 0.875, 0.132], ["Si", 0.625, 0.125, 0.132], ["Si", 0.875, 0.375, 0.132], ["Si", 0.625, 0.625, 0.132], ["Si", 0.875, 0.875, 0.132], ["Si", 0.9957, 0.0034, 0.0856], ["Si", 0.2497, 0.2537, 0.0847], ["Si", 0.0018, 0.4999, 0.0874], ["Si", 0.2502, 0.7517, 0.0892], ["Si", 0.4952, 0.0032, 0.084], ["Si", 0.7583, 0.2433, 0.0891], ["Si", 0.4955, 0.501, 0.0897], ["Si", 0.7467, 0.759, 0.0854], ["Si", 0.1221, 0.3796, 0.0394], ["Si", 0.3764, 0.1356, 0.0368], ["Si", 0.134, 0.8814, 0.0451], ["Si", 0.3664, 0.623, 0.0449], ["Si", 0.6337, 0.3768, 0.0523], ["Si", 0.8748, 0.1309, 0.0373], ["Si", 0.618, 0.8822, 0.0364], ["Si", 0.8839, 0.6337, 0.0451], ["Si", 0.0266, 0.236, 0.9923], ["Si", 0.23, 0.0175, 0.995], ["Si", 0.0232, 0.7468, 0.0021], ["Si", 0.2188, 0.5309, 0.9953], ["Si", 0.5259, 0.2667, 0.0012], ["Si", 0.7143, 0.0431, 0.9939], ["Si", 0.5196, 0.708, 0.0009], ["Si", 0.7426, 0.5123, 0.0085], ["O", 0.3739, 0.8823, 0.4539], ["O", 0.6185, 0.1573, 0.9852], ["O", 0.0805, 0.2614, 0.8479], ["Al", 0.0986, 0.9001, 0.6884], ["Al", 0.965, 0.5383, 0.6384], ["O", 0.3174, 0.8409, 0.8578], ["Al", 0.0657, 0.7197, 0.9169], ["O", 0.237, 0.9612, 0.9444], ["O", 0.8131, 0.937, 0.7856], ["O", 0.7831, 0.8482, 0.593], ["Al", 0.3567, 0.7594, 0.7153], ["Al", 0.578, 0.6741, 0.773], ["Al", 0.6073, 0.8788, 0.5728], ["O", 0.6143, 0.5669, 0.7205], ["B", 0.3446, 0.8187, 0.5778], ["O", 0.7437, 0.8387, 0.6887], ["Al", 0.4423, 0.5073, 0.9435], ["O", 0.8176, 0.6139, 0.5556], ["O", 0.2663, 0.4784, 0.8256], ["O", 0.745, 0.9946, 0.9449], ["O", 0.9563, 0.9297, 0.7134], ["O", 0.988, 0.5007, 0.803], ["O", 0.9692, 0.0698, 0.9026], ["O", 0.6432, 0.4326, 0.5771], ["Al", 0.7649, 0.3789, 0.9142], ["O", 0.8537, 0.6513, 0.6561], ["O", 0.517, 0.192, 0.5682], ["O", 0.0926, 0.8432, 0.878], ["O", 0.3382, 0.1473, 0.721], ["O", 0.8679, 0.3752, 0.4585], ["O", 0.6942, 0.7441, 0.9237], ["O", 0.8067, 0.713, 0.8434], ["O", 0.912, 0.4292, 0.5966], ["O", 0.2171, 0.8378, 0.5668], ["O", 0.3862, 0.9131, 0.7635], ["O", 0.9926, 0.8134, 0.956], ["Al", 0.9582, 0.5313, 0.5528], ["O", 0.1931, 0.8028, 0.7191], ["Al", 0.8129, 0.311, 0.7059], ["O", 0.4615, 0.6624, 0.9555], ["O", 0.0096, 0.2868, 0.9444], ["O", 0.174, 0.7309, 0.8142], ["B", 0.9862, 0.4933, 0.8897], ["O", 0.606, 0.6257, 0.6301], ["O", 0.2769, 0.4893, 0.9476], ["O", 0.0663, 0.4911, 0.6796], ["O", 0.5469, 0.5251, 0.8009], ["Al", 0.8411, 0.8362, 0.7398], ["Al", 0.9433, 0.0847, 0.6878], ["O", 0.427, 0.5078, 0.8866], ["Al", 0.0603, 0.3475, 0.7135], ["O", 0.4867, 0.9308, 0.9263], ["O", 0.7008, 0.2308, 0.4916], ["O", 0.587, 0.0423, 0.7099], ["O", 0.8282, 0.1381, 0.7366], ["Al", 0.0885, 0.7601, 0.5923], ["Al", 0.8537, 0.6428, 0.7951], ["O", 0.3766, 0.3802, 0.5411], ["Al", 0.9615, 0.2386, 0.8902], ["O", 0.6828, 0.0169, 0.5514], ["B", 0.8953, 0.4496, 0.7785], ["O", 0.4742, 0.4736, 0.4833], ["Al", 0.461, 0.1733, 0.8275], ["Al", 0.1129, 0.8474, 0.5134], ["O", 0.2189, 0.0615, 0.8738], ["O", 0.4154, 0.674, 0.7602], ["Al", 0.6005, 0.9113, 0.6772], ["Al", 0.7071, 0.5808, 0.6729], ["O", 0.3338, 0.6205, 0.6764], ["O", 0.0409, 0.9692, 0.4897], ["O", 0.1168, 0.638, 0.9783], ["Al", 0.5493, 0.4544, 0.8541], ["B", 0.2006, 0.7746, 0.8564], ["Al", 0.1049, 0.9868, 0.9055], ["Al", 0.7661, 0.3628, 0.6084], ["B", 0.3874, 0.392, 0.4984], ["O", 0.8638, 0.0123, 0.6435], ["O", 0.7978, 0.7967, 0.4864], ["O", 0.3183, 0.3224, 0.4708], ["O", 0.2082, 0.6763, 0.8911], ["Al", 0.8601, 0.835, 0.6449], ["O", 0.1185, 0.0614, 0.6786], ["O", 0.0363, 0.8241, 0.6412], ["Al", 0.6377, 0.8908, 0.918], ["Al", 0.4367, 0.6005, 0.6315], ["O", 0.6828, 0.4978, 0.8846], ["O", 0.6358, 0.6154, 0.0058], ["O", 0.7832, 0.4971, 0.785], ["Al", 0.8251, 0.7734, 0.541], ["Al", 0.2617, 0.5256, 0.8838], ["O", 0.3405, 0.1179, 0.6309], ["O", 0.4043, 0.4039, 0.7497], ["Al", 0.7507, 0.0547, 0.6045], ["O", 0.7095, 0.9477, 0.8685], ["O", 0.7858, 0.2235, 0.9107], ["Al", 0.4858, 0.3594, 0.5804], ["O", 0.145, 0.1471, 0.4527], ["Al", 0.3567, 0.9679, 0.8962], ["O", 0.9571, 0.249, 0.6822], ["Al", 0.4462, 0.0441, 0.7414], ["Al", 0.4552, 0.0671, 0.5993], ["Al", 0.339, 0.5376, 0.779], ["O", 0.2192, 0.325, 0.69], ["O", 0.9594, 0.7204, 0.759], ["O", 0.8467, 0.1451, 0.8375], ["O", 0.1046, 0.4721, 0.8791], ["O", 0.7328, 0.7302, 0.7662], ["Al", 0.6655, 0.1452, 0.7454], ["O", 0.1942, 0.7464, 0.4818], ["Al", 0.2946, 0.2778, 0.7536], ["Al", 0.7716, 0.6407, 0.8942], ["O", 0.5003, 0.3685, 0.9632], ["Al", 0.2292, 0.504, 0.6912], ["O", 0.5979, 0.9825, 0.6242], ["O", 0.9436, 0.6074, 0.9038], ["O", 0.6181, 0.7361, 0.5493], ["O", 0.4478, 0.0256, 0.849], ["Al", 0.8021, 0.0714, 0.8899], ["O", 0.5148, 0.0529, 0.4856], ["O", 0.5398, 0.1283, 0.7797], ["O", 0.0647, 0.0674, 0.7894], ["O", 0.6326, 0.6301, 0.4557], ["O", 0.6622, 0.3057, 0.7325], ["O", 0.3765, 0.7112, 0.5951], ["O", 0.4322, 0.9155, 0.5729], ["O", 0.9929, 0.7924, 0.5474], ["O", 0.1224, 0.1201, 0.9885], ["Al", 0.1164, 0.4028, 0.8208], ["O", 0.4294, 0.4425, 0.6244], ["O", 0.2045, 0.5679, 0.7452], ["O", 0.7468, 0.2101, 0.6122], ["O", 0.5349, 0.3004, 0.8458], ["Al", 0.1232, 0.7073, 0.7629], ["O", 0.5649, 0.7996, 0.8141], ["O", 0.7813, 0.4581, 0.9622], ["Al", 0.7214, 0.8485, 0.824], ["Al", 0.4265, 0.8865, 0.8181], ["O", 0.7676, 0.4236, 0.6647], ["O", 0.9036, 0.4025, 0.8828], ["Al", 0.6615, 0.599, 0.574], ["O", 0.0115, 0.5157, 0.5008], ["O", 0.1423, 0.3329, 0.7652], ["Al", 0.166, 0.1363, 0.8263], ["Al", 0.5723, 0.4337, 0.751], ["O", 0.4683, 0.83, 0.6845], ["O", 0.0581, 0.602, 0.5951], ["Al", 0.2504, 0.162, 0.6727], ["Al", 0.9063, 0.0738, 0.7927], ["O", 0.3096, 0.2004, 0.8051], ["Al", 0.6066, 0.1338, 0.5207], ["O", 0.9174, 0.3795, 0.743]]}, "structure_after_r2scan": {"lattice_angstrom": [[10.88, 0.0, 0.0], [0.0, 10.88, 0.0], [0.0, 0.0, 30.903]], "sites_fractional": [["Si", 0.0467, 0.0266, 0.4423], ["Si", 0.2377, 0.2418, 0.4334], ["Si", 0.9704, 0.4708, 0.4493], ["Si", 0.2683, 0.7758, 0.4366], ["Si", 0.4718, 0.9829, 0.4404], ["Si", 0.7605, 0.2628, 0.4462], ["Si", 0.5249, 0.5244, 0.4374], ["Si", 0.7299, 0.7312, 0.4431], ["Si", 0.1149, 0.3815, 0.398], ["Si", 0.3769, 0.1253, 0.3937], ["Si", 0.1297, 0.8823, 0.3931], ["Si", 0.3755, 0.6269, 0.3965], ["Si", 0.6292, 0.373, 0.3976], ["Si", 0.8772, 0.1212, 0.4035], ["Si", 0.6238, 0.8765, 0.3996], ["Si", 0.8771, 0.6232, 0.4018], ["Si", 0.9954, 0.2484, 0.3541], ["Si", 0.2532, 0.003, 0.3494], ["Si", 0.999, 0.7487, 0.354], ["Si", 0.2474, 0.5008, 0.3533], ["Si", 0.5035, 0.2524, 0.3521], ["Si", 0.7521, 0.0004, 0.3551], ["Si", 0.5014, 0.7525, 0.3525], ["Si", 0.7541, 0.5007, 0.3535], ["Si", 0.125, 0.125, 0.308], ["Si", 0.375, 0.375, 0.308], ["Si", 0.125, 0.625, 0.308], ["Si", 0.375, 0.875, 0.308], ["Si", 0.625, 0.125, 0.308], ["Si", 0.875, 0.375, 0.308], ["Si", 0.625, 0.625, 0.308], ["Si", 0.875, 0.875, 0.308], ["Si", 0.0, 0.0, 0.264], ["Si", 0.25, 0.25, 0.264], ["Si", 0.0, 0.5, 0.264], ["Si", 0.25, 0.75, 0.264], ["Si", 0.5, 0.0, 0.264], ["Si", 0.75, 0.25, 0.264], ["Si", 0.5, 0.5, 0.264], ["Si", 0.75, 0.75, 0.264], ["Si", 0.125, 0.375, 0.22], ["Si", 0.375, 0.125, 0.22], ["Si", 0.125, 0.875, 0.22], ["Si", 0.375, 0.625, 0.22], ["Si", 0.625, 0.375, 0.22], ["Si", 0.875, 0.125, 0.22], ["Si", 0.625, 0.875, 0.22], ["Si", 0.875, 0.625, 0.22], ["Si", 0.0, 0.25, 0.176], ["Si", 0.25, 0.0, 0.176], ["Si", 0.0, 0.75, 0.176], ["Si", 0.25, 0.5, 0.176], ["Si", 0.5, 0.25, 0.176], ["Si", 0.75, 0.0, 0.176], ["Si", 0.5, 0.75, 0.176], ["Si", 0.75, 0.5, 0.176], ["Si", 0.125, 0.125, 0.132], ["Si", 0.375, 0.375, 0.132], ["Si", 0.125, 0.625, 0.132], ["Si", 0.375, 0.875, 0.132], ["Si", 0.625, 0.125, 0.132], ["Si", 0.875, 0.375, 0.132], ["Si", 0.625, 0.625, 0.132], ["Si", 0.875, 0.875, 0.132], ["Si", 0.9967, 0.0006, 0.0864], ["Si", 0.2512, 0.251, 0.0846], ["Si", 0.0015, 0.4995, 0.0869], ["Si", 0.2519, 0.7482, 0.0895], ["Si", 0.4961, 0.001, 0.0837], ["Si", 0.7584, 0.2416, 0.0893], ["Si", 0.4962, 0.499, 0.0898], ["Si", 0.7479, 0.7561, 0.0848], ["Si", 0.1203, 0.3735, 0.0393], ["Si", 0.3756, 0.1306, 0.036], ["Si", 0.134, 0.8771, 0.0461], ["Si", 0.3651, 0.6179, 0.0446], ["Si", 0.6315, 0.3719, 0.0523], ["Si", 0.8716, 0.1218, 0.0381], ["Si", 0.616, 0.8757, 0.0355], ["Si", 0.8818, 0.6297, 0.0428], ["Si", 0.0233, 0.2223, 0.9953], ["Si", 0.2279, 0.0081, 0.9952], ["Si", 0.0239, 0.7471, 0.0018], ["Si", 0.2164, 0.525, 0.9956], ["Si", 0.5265, 0.2604, 0.0009], ["Si", 0.712, 0.0363, 0.9929], ["Si", 0.5179, 0.6995, 0.0002], ["Si", 0.7406, 0.5028, 0.0075], ["O", 0.3704, 0.8768, 0.4534], ["O", 0.6232, 0.1558, 0.9828], ["O", 0.0672, 0.243, 0.8478], ["Al", 0.0999, 0.8746, 0.6878], ["Al", 0.967, 0.5152, 0.6373], ["O", 0.3129, 0.8224, 0.8571], ["Al", 0.0692, 0.7054, 0.9184], ["O", 0.2356, 0.9436, 0.9454], ["O", 0.8223, 0.8989, 0.7846], ["O", 0.7811, 0.825, 0.5919], ["Al", 0.3607, 0.748, 0.7187], ["Al", 0.5771, 0.6462, 0.7729], ["Al", 0.6044, 0.8537, 0.5728], ["O", 0.6118, 0.5372, 0.7206], ["B", 0.3429, 0.8002, 0.5791], ["O", 0.7471, 0.8134, 0.6882], ["Al", 0.4384, 0.4999, 0.9439], ["O", 0.8161, 0.5964, 0.5548], ["O", 0.2626, 0.4583, 0.8255], ["O", 0.7392, 0.9879, 0.9426], ["O", 0.9584, 0.9027, 0.7129], ["O", 0.9843, 0.4751, 0.8022], ["O", 0.959, 0.0548, 0.8941], ["O", 0.6453, 0.4097, 0.5772], ["Al", 0.7601, 0.3627, 0.9132], ["O", 0.8507, 0.6217, 0.6553], ["O", 0.5188, 0.1718, 0.57], ["O", 0.09, 0.8251, 0.8775], ["O", 0.3356, 0.1217, 0.7228], ["O", 0.8631, 0.3677, 0.4587], ["O", 0.6989, 0.7293, 0.9232], ["O", 0.8071, 0.6867, 0.8428], ["O", 0.9105, 0.4094, 0.5957], ["O", 0.2177, 0.8213, 0.5663], ["O", 0.3887, 0.8915, 0.7638], ["O", 0.0002, 0.8153, 0.9543], ["Al", 0.9561, 0.5119, 0.5518], ["O", 0.1944, 0.7795, 0.7193], ["Al", 0.8106, 0.2751, 0.7057], ["O", 0.4577, 0.6557, 0.9545], ["O", 0.9962, 0.2705, 0.947], ["O", 0.1693, 0.7123, 0.8133], ["B", 0.9872, 0.4795, 0.8915], ["O", 0.6047, 0.5997, 0.6308], ["O", 0.2732, 0.4796, 0.9481], ["O", 0.0681, 0.4675, 0.6785], ["O", 0.5448, 0.4984, 0.8013], ["Al", 0.8431, 0.8039, 0.738], ["Al", 0.9446, 0.0595, 0.6854], ["O", 0.4239, 0.4971, 0.8866], ["Al", 0.0587, 0.3232, 0.7123], ["O", 0.4853, 0.9129, 0.9252], ["O", 0.7011, 0.2145, 0.4917], ["O", 0.6012, 0.0137, 0.7196], ["O", 0.8323, 0.1087, 0.7303], ["Al", 0.0915, 0.7386, 0.5912], ["Al", 0.8539, 0.6143, 0.7946], ["O", 0.3851, 0.3612, 0.5397], ["Al", 0.9626, 0.2283, 0.8936], ["O", 0.6758, 0.9929, 0.5514], ["B", 0.892, 0.4214, 0.7775], ["O", 0.4672, 0.4677, 0.4817], ["Al", 0.4492, 0.1564, 0.8302], ["Al", 0.1114, 0.8351, 0.5121], ["O", 0.2089, 0.0429, 0.8759], ["O", 0.4142, 0.6507, 0.7613], ["Al", 0.6058, 0.8949, 0.6811], ["Al", 0.7044, 0.5485, 0.6728], ["O", 0.3363, 0.5974, 0.6782], ["O", 0.0388, 0.9582, 0.4893], ["O", 0.1167, 0.6358, 0.9773], ["Al", 0.5437, 0.4349, 0.8552], ["B", 0.1962, 0.7562, 0.8553], ["Al", 0.0943, 0.9654, 0.9074], ["Al", 0.7681, 0.3364, 0.6076], ["B", 0.3856, 0.3818, 0.4972], ["O", 0.8671, 0.9844, 0.6417], ["O", 0.7903, 0.785, 0.4875], ["O", 0.3088, 0.3178, 0.4707], ["O", 0.2052, 0.6584, 0.8899], ["Al", 0.8598, 0.8094, 0.644], ["O", 0.1203, 0.0354, 0.678], ["O", 0.0361, 0.7971, 0.6408], ["Al", 0.636, 0.8728, 0.9175], ["Al", 0.4349, 0.5796, 0.6325], ["O", 0.6795, 0.481, 0.884], ["O", 0.6342, 0.6056, 0.0022], ["O", 0.7807, 0.4694, 0.785], ["Al", 0.8298, 0.7551, 0.5402], ["Al", 0.2594, 0.5085, 0.8837], ["O", 0.3459, 0.0932, 0.6333], ["O", 0.4027, 0.3776, 0.7509], ["Al", 0.7522, 0.0271, 0.6035], ["O", 0.7102, 0.9248, 0.8665], ["O", 0.7861, 0.2097, 0.899], ["Al", 0.4874, 0.3383, 0.5805], ["O", 0.1414, 0.1404, 0.4534], ["Al", 0.3506, 0.9477, 0.8968], ["O", 0.9601, 0.2248, 0.6801], ["Al", 0.4524, 0.0263, 0.7431], ["Al", 0.4611, 0.0459, 0.6013], ["Al", 0.3381, 0.5131, 0.7785], ["O", 0.2198, 0.3007, 0.6904], ["O", 0.9586, 0.6874, 0.7567], ["O", 0.7772, 0.1194, 0.8108], ["O", 0.1039, 0.4517, 0.8802], ["O", 0.7314, 0.7009, 0.7661], ["Al", 0.6795, 0.1263, 0.7626], ["O", 0.1927, 0.7361, 0.48], ["Al", 0.2915, 0.2527, 0.7546], ["Al", 0.7725, 0.6215, 0.8944], ["O", 0.4977, 0.3605, 0.9625], ["Al", 0.2306, 0.4811, 0.6913], ["O", 0.601, 0.963, 0.6268], ["O", 0.9462, 0.5937, 0.9058], ["O", 0.6046, 0.7093, 0.5514], ["O", 0.4408, 0.0055, 0.8492], ["Al", 0.7918, 0.052, 0.8876], ["O", 0.5096, 0.0447, 0.4858], ["O", 0.5246, 0.1234, 0.7816], ["O", 0.053, 0.0484, 0.7919], ["O", 0.6268, 0.6245, 0.4549], ["O", 0.6675, 0.2781, 0.7371], ["O", 0.3686, 0.6933, 0.598], ["O", 0.4328, 0.8951, 0.5747], ["O", 0.9948, 0.7758, 0.5469], ["O", 0.1169, 0.106, 0.9845], ["Al", 0.1137, 0.3814, 0.82], ["O", 0.4271, 0.422, 0.6236], ["O", 0.2028, 0.5428, 0.7454], ["O", 0.7573, 0.1828, 0.6081], ["O", 0.5218, 0.2802, 0.8522], ["Al", 0.1223, 0.6821, 0.7619], ["O", 0.5649, 0.776, 0.814], ["O", 0.7766, 0.44, 0.9616], ["Al", 0.7233, 0.8211, 0.8225], ["Al", 0.4264, 0.8651, 0.8186], ["O", 0.7619, 0.3901, 0.6645], ["O", 0.9023, 0.3914, 0.8846], ["Al", 0.661, 0.5764, 0.5744], ["O", 0.01, 0.505, 0.4996], ["O", 0.139, 0.3098, 0.765], ["Al", 0.1548, 0.1151, 0.8282], ["Al", 0.5726, 0.4043, 0.7516], ["O", 0.4716, 0.8128, 0.686], ["O", 0.0562, 0.5817, 0.5938], ["Al", 0.2517, 0.1379, 0.6738], ["Al", 0.898, 0.0448, 0.7839], ["O", 0.2971, 0.182, 0.8078], ["Al", 0.607, 0.1165, 0.5212], ["O", 0.915, 0.3526, 0.7418]]}, "definitions": "The barrier for holes is the channel's valence edge less the insulator's, and that for electrons is the insulator's conduction edge less the channel's. By our own rule, the glass's valence edge passes over one filled level for every 20 anions, which in oxides usually puts it 0.2 to 0.7 eV under the highest, and with nitrogen can put it further. Its conduction edge passes over up to as many empty levels that are spread over fewer than ten atoms.", "run_times": ["r²SCAN and HSE06 on the channel's crystal in our DFT code (8 atoms): 26 s on 16 vCPUs (Intel Xeon).", "melt, quench and vibrations of the glass with PET-MAD, 6 runs (125 atoms): 1,231 to 2,042 s each on 4 vCPUs (AMD EPYC, Intel Xeon).", "r²SCAN relaxation of the glass in our DFT code, 6 runs (125 atoms): 107 to 1,003 s each on 16 vCPUs (AMD EPYC, Intel Xeon).", "levels of the glass in our DFT code, once with HSE06 and twice with dielectric-dependent PBE0, 6 runs (125 atoms): 132 to 288 s each on 16 vCPUs (AMD EPYC, Intel Xeon).", "melt and quench of the insulator on the channel with PET-MAD, 10 runs (239 atoms): 519 to 1,408 s each on 16 vCPUs (AMD EPYC, Intel Xeon).", "r²SCAN relaxation of the stack in our DFT code, 10 runs (239 atoms): 69 to 215 s each on 16 vCPUs (AMD EPYC, Intel Xeon)."]}